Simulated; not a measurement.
{"formula": "Y4PdTe2Se", "space_group": "P2/m", "property": "plasma frequency and Fermi velocity", "method": {"name": "r²SCAN+rVV10", "program": "The DFT code and BoltzTraP2 26.3.1", "known_error": "In our tests on 28 metals, its plasma frequencies missed the measured ones by 13% in the median and were mostly too high, most of all in the magnets Fe and FeSn, at 1.7 and 2.6 times the measured."}, "notes": ["BoltzTraP2 interpolated the bands from 1921 irreducible k-points. The sums over the Fermi surface are at 300 K, without spin–orbit coupling. The plasma frequency is Drude's, unscreened. All electrons are taken to have one mean free path λ, which isn't calculated. Correlations that make electrons heavier are left out."], "values": {"plasma_frequency_eV": 2.68, "rms_fermi_velocity_1e5_m_per_s": 3.69, "resistivity_times_mean_free_path_1e-16_ohm_m2": 26.6, "lowest_plasma_frequency_eV": 2.28, "highest_plasma_frequency_eV": 3.03, "resistivity_times_mean_free_path_along_best_axis_1e-16_ohm_m2": 21.1, "resistivity_times_mean_free_path_along_worst_axis_1e-16_ohm_m2": 36.8}, "structure": {"cell": {"a": 7.368, "b": 4.125, "c": 7.422, "beta": 109.01}, "sites": [["Y", "2m", 0.2553, 0, 0.7744], ["Y", "2n", 0.2263, 0.5, 0.2142], ["Pd", "1a", 0, 0, 0], ["Te", "1f", 0, 0.5, 0.5], ["Te", "1g", 0.5, 0, 0.5], ["Se", "1e", 0.5, 0.5, 0]], "relaxed_in": "r²SCAN+rVV10", "starting_structure": "a calculated one from the Alexandria database"}, "ground_state": {"method": "r²SCAN+rVV10", "program": "dft", "energy_above_hull_meV_per_atom": 36, "magnetic_order": "none"}, "notes_on_the_results": {"notes": ["The plasma frequency is 3.03 eV at 5° from [101], 2.69 along b and 2.28 at 5° from [10−1], with a root mean square of 2.68. On their own k-mesh, these sums have 0.54 states per eV and atom at the Fermi level.", "The resistivity times λ is 21.1 × 10⁻¹⁶ Ω m² at 2° from [101], 26.3 along b and 36.8 at 3° from [10−1], with a harmonic mean of 26.6."]}, "run_times": {"this_property": ["r²SCAN+rVV10 single point with band energies, 7 runs (8 atoms, 240 k-points): from 9 s (bands at 275 k-points) to 44 s (bands at 1,921 k-points) on 16 vCPUs (AMD EPYC), summing to 2.1 min.", "BoltzTraP2, band interpolation and Boltzmann transport, 4 runs (8 atoms, 4 bands): from 2 s (104 irreducible k-points) to 16 s (1,921 irreducible k-points) on 4 vCPUs (AMD EPYC), summing to 25 s.", "Together these used 36 vCPU-minutes."]}}